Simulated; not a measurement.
{"formula": "C12H14N2S6", "space_group": "P-1", "property": "spin–orbit splittings at the band edges", "method": {"name": "r²SCAN with spin–orbit coupling", "program": "dft", "known_error": "In our tests on 11 semiconductors with no atom heavier than tellurium, r²SCAN's split-off energies were typically 5% under the measured ones (in Carrier and Wei, arXiv:cond-mat/0403409), while its gaps are usually too narrow, and its spin splittings have had only one test against measurement (Sakano et al., arXiv:1205.3005)."}, "notes": ["The bands, and so the gap, were made self-consistent with spin–orbit coupling, with no atom moved.", "The crystal has an inversion, which with time reversal keeps every level twofold, so no band's spins are split.", "Coordinates of k are in the reciprocal axes of the conventional cell."], "caution": "The crystal's structure or ground state is in some doubt; see the notes after the results.", "values": {"r²SCAN_gap_without_the_coupling_eV": 0.97, "r²SCAN_gap_with_the_coupling_eV": 0.97, "valence_top_at": "zone-boundary point k = (0, 0.5, 0)", "conduction_bottom_at": "zone-boundary point k = (0.5, 0, −0.5)", "valence_spin_splitting_meV": 0, "valence_spin_splitting_coefficient_α_eV_Å": 0, "conduction_spin_splitting_meV": 0, "conduction_spin_splitting_coefficient_α_eV_Å": 0}, "structure": {"cell": {"a": 4.263, "b": 7.075, "c": 12.701, "alpha": 90.79, "beta": 97.17, "gamma": 97.72}, "sites": [["C", "2i", 0.0272, 0.4453, 0.2827], ["C", "2i", 0.0567, 0.2538, 0.4488], ["C", "2i", 0.2447, 0.3645, 0.37], ["C", "2i", 0.2632, 0.42, 0.1146], ["C", "2i", 0.3528, 0.7134, 0.2067], ["C", "2i", 0.4568, 0.5338, 0.0465], ["H", "2i", 0.0936, 0.6585, 0.514], ["H", "2i", 0.0884, 0.4411, 0.6862], ["H", "2i", 0.0984, 0.8692, 0.5905], ["H", "2i", 0.1518, 0.6676, 0.7559], ["H", "2i", 0.217, 0.201, 0.5122], ["H", "2i", 0.3854, 0.2701, 0.3331], ["H", "2i", 0.4117, 0.4826, 0.4097], ["N", "2i", 0.2085, 0.5282, 0.2001], ["S", "2i", 0.127, 0.1911, 0.0948], ["S", "2i", 0.3399, 0.8726, 0.3005], ["S", "2i", 0.4387, 0.2334, 0.9027]], "relaxed_in": "r²SCAN+rVV10", "starting_structure": "a measured one from the Crystallography Open Database"}, "ground_state": {"method": "r²SCAN+rVV10", "program": "dft", "energy_above_hull_meV_per_atom": 166, "magnetic_order": "none"}, "notes_on_the_results": {"notes": ["Without the coupling, neither edge is a threefold level that lies clear of the other bands, so no split-off energy is given.", "The remaining notes are on the crystal's structure and ground state.", "In our tests on crystals of molecules, so narrow a gap in r²SCAN+rVV10 was typically 25 to 40% narrower than HSE06's, which may itself be too narrow."]}, "run_times": {"this_property": ["r²SCAN single point, 2 runs (34 atoms): 6 s (30 k-points) and 12 s (112 k-points) on 16 vCPUs (AMD EPYC).", "r²SCAN single point with band energies, 2 runs (34 atoms, 64 k-points): 10 s (bands at 59 k-points) and 21 s (bands at 207 k-points) on 16 vCPUs (AMD EPYC).", "r²SCAN+SOC single point with band energies (34 atoms, 48 k-points, with a search for the band edges over many further k-points): 24 s on 16 vCPUs (AMD EPYC).", "Together these used 19 vCPU-minutes."]}}